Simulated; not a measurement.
{"formula": "Ba3(PSe4)(PO4)", "space_group": "P-1", "property": "electric field gradients and quadrupole couplings", "method": {"name": "r²SCAN", "program": "dft", "known_error": "In our tests on 74 crystals, 83 quadrupole couplings of various elements lay typically 10% from the measured ones, and within 25% four times in five, though small ones can be far off."}, "notes": ["The gradients are for atoms at rest. Vzz is the tensor's principal value of largest size. A coupling is the size of eQVzz/h, for the isotope's tabulated quadrupole moment Q (Stone, IAEA, INDC(NDS)-0833, 2021). A site's number counts its element's sites in the structure's order.", "The remaining notes are on the crystal's structure and ground state.", "The gap in r²SCAN is typically 20 to 30% too narrow, by our tests."], "caution": "Some of these results are doubtful; see the notes after them.", "values": {"sites": {"Ba1": {"Vzz_1e21_V_per_m2": -10.5, "asymmetry": 0.89, "isotope": "137Ba", "quadrupole_coupling_size_MHz": 60.2, "highest_NQR_line_MHz": 33.8}, "Ba2": {"Vzz_1e21_V_per_m2": -10.6, "asymmetry": 0.38, "isotope": "137Ba", "quadrupole_coupling_size_MHz": 60.7, "highest_NQR_line_MHz": 31.1}, "Ba3": {"Vzz_1e21_V_per_m2": 12.7, "asymmetry": 0.98, "isotope": "137Ba", "quadrupole_coupling_size_MHz": 72.6, "highest_NQR_line_MHz": 41.8}, "P1": {"Vzz_1e21_V_per_m2": -1.09, "asymmetry": 0.23}, "P2": {"Vzz_1e21_V_per_m2": -0.72, "asymmetry": 0.59}, "O1": {"Vzz_1e21_V_per_m2": 7.46, "asymmetry": 0.07, "Vzz_axis": "towards a neighbouring P", "isotope": "17O", "quadrupole_coupling_size_MHz": 4.62, "highest_NQR_line_MHz": 1.38}, "O2": {"Vzz_1e21_V_per_m2": 7.51, "asymmetry": 0.07, "Vzz_axis": "towards a neighbouring P", "isotope": "17O", "quadrupole_coupling_size_MHz": 4.65, "highest_NQR_line_MHz": 1.39}, "O3": {"Vzz_1e21_V_per_m2": 7.79, "asymmetry": 0.1, "Vzz_axis": "towards a neighbouring P", "isotope": "17O", "quadrupole_coupling_size_MHz": 4.82, "highest_NQR_line_MHz": 1.44}, "O4": {"Vzz_1e21_V_per_m2": 7.15, "asymmetry": 0.24, "Vzz_axis": "towards a neighbouring P", "isotope": "17O", "quadrupole_coupling_size_MHz": 4.42, "highest_NQR_line_MHz": 1.31}, "Se1": {"Vzz_1e21_V_per_m2": 44.3, "asymmetry": 0.01}, "Se2": {"Vzz_1e21_V_per_m2": 45.3, "asymmetry": 0.03}, "Se3": {"Vzz_1e21_V_per_m2": 47.4, "asymmetry": 0.04}, "Se4": {"Vzz_1e21_V_per_m2": 46.6, "asymmetry": 0.08}}}, "structure": {"cell": {"a": 6.838, "b": 7.162, "c": 12.753, "alpha": 82.3, "beta": 78.69, "gamma": 80.84}, "sites": [["Ba", "2i", 0.0407, 0.1851, 0.3512], ["Ba", "2i", 0.291, 0.7293, 0.113], ["Ba", "2i", 0.3534, 0.3171, 0.623], ["P", "2i", 0.1395, 0.6953, 0.3858], ["P", "2i", 0.394, 0.803, 0.8076], ["O", "2i", 0.0474, 0.1729, 0.5625], ["O", "2i", 0.0697, 0.5597, 0.3208], ["O", "2i", 0.254, 0.5946, 0.4744], ["O", "2i", 0.2801, 0.8203, 0.3054], ["Se", "2i", 0.2002, 0.0564, 0.8661], ["Se", "2i", 0.2458, 0.5465, 0.8578], ["Se", "2i", 0.3416, 0.2342, 0.1121], ["Se", "2i", 0.466, 0.8367, 0.6305]], "relaxed_in": "r²SCAN", "starting_structure": "a calculated one from the Materials Project"}, "ground_state": {"method": "r²SCAN", "program": "dft", "energy_above_hull_meV_per_atom": 0, "magnetic_order": "none"}, "notes_on_the_results": {"notes": ["By Löwdin's projections, O1's p orbital along the axis of Vzz holds 1.56 electrons, and the two across it 1.75 each on average; O2's p orbital along the axis of Vzz holds 1.56 electrons, and the two across it 1.76 each on average; O3's p orbital along the axis of Vzz holds 1.56 electrons, and the two across it 1.76 each on average. These counts move charge from anions to cations, so they compare only between sites with like neighbours, and to about 0.03 electron. In our tests such counts followed large changes of a gradient, but not always those of about 10%.", "Where the asymmetry is near 1, Vzz's sign and axis say little."]}, "run_times": {"this_property": ["r²SCAN single point with electric field gradients (26 atoms, 72 k-points): 26 s on 16 vCPUs (Intel Xeon).", "r²SCAN single point (26 atoms, 72 k-points): 24 s on 16 vCPUs (AMD EPYC).", "Together these used 13 vCPU-minutes."]}}